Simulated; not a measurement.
{"formula": "TbAl3(BO3)4", "space_group": "R32", "property": "lattice thermal conductivity", "of": {"temperature_K": 300}, "method": {"name": "the phonons' Boltzmann equation with three-phonon, four-phonon and isotope scattering, and wave-like tunnelling between branches, on forces from r²SCAN", "program": "Our DFT code, phono3py 4.13 and FourPhonon 1.3, with our own scripts for the force constants", "known_error": "In our test of r²SCAN near 300 K on 44 crystals that are bonded in three dimensions, it lay typically 13% above single crystals' measured values and 50% above polycrystals', and one in ten was off by a factor of 2."}, "notes": ["The conductivity is a mean over directions, for the perfect lattice as it is at 0 K, whether or not that survives to this temperature.", "The force constants were fitted to the forces in 70 randomly displaced supercells, with Born charges found by perturbation theory in our DFT code with r²SCAN.", "The strongest bonds set the cubic forces' share, which says little of a loosely held atom.", "The carriers' medians are weighted by the heat that each mode carries, and that of the free path needn't be the product of the other two. These medians follow whichever modes still carry the heat, so more scattering can raise them.", "Branches are counted from the lowest at each wavevector.", "The phonons' mesh has 375 wavevectors, and a listed mode's share of the heat is that of all its equivalent wavevectors together. The modes nearest Γ also stand for the longer waves that the mesh misses, so their shares, and those of the lowest frequencies, depend on the mesh.", "Tunnelling between branches is in the conductivity, and is left out of the shares of the heat and of the medians.", "The crystal is taken as perfectly ordered, and any mixing of its elements on one kind of site, as in a solid solution, would usually lower the conductivity, and greatly if their masses differ widely.", "The 4f levels of Tb, which scatter phonons and hold heat in a real crystal, are left out.", "An element's sites are numbered in the order in which the structure lists them.", "Wavevectors q are in the reciprocal axes of the conventional cell.", "Our tests of these vibrations against measurement had no crystal with a partly filled 4f shell in the core.", "The remaining notes are on the crystal's structure and ground state.", "Tb is calculated as trivalent, with its 4f electrons held in the core, so their moment and levels are left out. Its PAW file is pslibrary's, regenerated with an added f projector that was set by agreement with VASP.", "Tb's filled 4f level can really lie above the anions' bands, and narrow the gap greatly.", "The gap in r²SCAN is usually too narrow, unless a real 4f level lies inside it."], "structure": {"cell": {"a": 9.291, "c": 7.231}, "sites": [["Tb", "3a", 0, 0, 0], ["Al", "9d", 0.5558, 0, 0], ["B", "3b", 0, 0, 0.5], ["B", "9e", 0.4428, 0, 0.5], ["O", "9e", 0.5912, 0, 0.5], ["O", "9e", 0.8512, 0, 0.5], ["O", "18f", 0.0332, 0.2175, 0.1885]], "relaxed_in": "r²SCAN", "starting_structure": "a measured one from the Crystallography Open Database"}, "values": {"conductivity_W_per_m_K": 10, "conductivity_by_axis_W_per_m_K": {"a": 10, "b": 10, "c": 10}, "isotopically_pure_conductivity_W_per_m_K": 10, "conductivity_in_100_nm_grains_W_per_m_K": 7.7, "conductivity_by_axis_within_one_100_nm_grain_W_per_m_K": {"a": 7.8, "b": 7.8, "c": 7.4}, "frequency_below_which_heat_is_carried_in_100_nm_grains_cm-1": {"50%": 138, "90%": 324}, "percent_of_heat_by_the_lowest_three_branches_in_100_nm_grains": 40, "lattice_thermal_diffusivity_mm2_per_s": 3.8, "isochoric_heat_capacity_MJ_per_m3_K": 2.69, "heat_carriers": {"median_free_path_nm": 22, "median_speed_km_per_s": 3.3, "median_lifetime_ps": 6.0, "percent_of_heat_capacity_that_carries_half_the_heat": 3.2}, "frequency_below_which_heat_is_carried_cm-1": {"50%": 107, "90%": 287}, "percent_of_heat_by_frequency_cm-1": {"0 to 50": 14, "50 to 100": 32, "100 to 150": 16, "150 to 200": 16, "200 to 250": 8, "250 to 300": 5, "300 to 350": 3, "350 to 400": 1, "over 400": 4}, "percent_of_heat_by_branch": {"1": 19, "2": 19, "3": 12, "4": 12, "5": 10, "6": 8, "7 to 60": 20}, "modes_that_carry_the_most_heat": [{"branch": 2, "at": "q = (1/5, 0, 0)", "equivalent_wavevectors": 6, "frequency_cm-1": 41, "speed_km_per_s": 4.8, "lifetime_ps": 34, "percent_of_heat": 4.9}, {"branch": 1, "at": "q = (1/5, 0, 0)", "equivalent_wavevectors": 6, "frequency_cm-1": 33, "speed_km_per_s": 3.9, "lifetime_ps": 39, "percent_of_heat": 3.8}, {"branch": 3, "at": "q = (1/5, 0, 0)", "equivalent_wavevectors": 6, "frequency_cm-1": 69, "speed_km_per_s": 5.6, "lifetime_ps": 14, "percent_of_heat": 2.8}, {"branch": 3, "at": "q = (0, 0, 1/5)", "equivalent_wavevectors": 2, "frequency_cm-1": 66, "speed_km_per_s": 5.6, "lifetime_ps": 29, "percent_of_heat": 2.5}, {"branch": 2, "at": "q = (1/5, 0, 1/5)", "equivalent_wavevectors": 6, "frequency_cm-1": 56, "speed_km_per_s": 3.4, "lifetime_ps": 26, "percent_of_heat": 1.9}, {"branch": 3, "at": "q = (0, 1/5, 1/5)", "equivalent_wavevectors": 6, "frequency_cm-1": 85, "speed_km_per_s": 4.9, "lifetime_ps": 11, "percent_of_heat": 1.6}, {"branch": 2, "at": "q = (0, 0, 1/5)", "equivalent_wavevectors": 2, "frequency_cm-1": 38, "speed_km_per_s": 4.0, "lifetime_ps": 35, "percent_of_heat": 1.6}, {"branch": 1, "at": "q = (0, 0, 1/5)", "equivalent_wavevectors": 2, "frequency_cm-1": 37, "speed_km_per_s": 3.9, "lifetime_ps": 36, "percent_of_heat": 1.5}], "heat_capacity_weighted_anharmonic_linewidth_percent_of_frequency": 1.0, "cubic_forces_at_classical_thermal_displacements_percent_of_harmonic": 12, "four_phonon_percent_of_heat_carrying_phonons_scattering": 8, "tunnelling_percent_of_conductivity": 6}, "ground_state": {"method": "r²SCAN", "program": "our DFT code", "energy_above_hull_meV_per_atom": 0, "magnetic_order_without_4f_moments": "none"}, "notes_on_the_results": {"notes": ["The conductivity would be 8% higher without four-phonon scattering, and unchanged in the relaxation-time approximation.", "Our own correction for the longest sound waves, which phono3py's mesh samples poorly, gives 10% of the conductivity.", "The grains' walls are taken to scatter every phonon. The conductivity in grains includes 0.61 W/(m K) of tunnelling, which was calculated again with the walls' scattering added to the modes' widths. The values by axis within one grain include tunnelling.", "Tunnelling isn't calculated again for the mean values without four-phonon scattering and with one isotope of each element, but is held at 0.60 W/(m K).", "By the fitted force constants, the lowest optical mode at Γ is 69 cm⁻¹, with 45% of its kinetic energy on Tb and 43% on O (21% on O1 and 16% on O3); and the lowest mode of the waves that double the cell, at q = (1/2, 0, 1/2), is 64 cm⁻¹, with 77% of its kinetic energy on Tb and 17% on O (12% on O3). A mode can be low because its atoms are heavy, so these shares needn't show which atom is held most loosely.", "A separate calculation of its harmonic spectrum, by frozen waves, found no imaginary mode at its own wavevectors."]}, "run_times": {"this_property": ["Drawing of randomly displaced supercells: 2 s on 4 vCPUs (AMD EPYC).", "Our DFT code, r²SCAN single point, 12 runs: from 13 s (60 atoms, 6 k-points) to 21 s (60 atoms, 2×2×2 k-mesh) on 4 vCPUs (AMD EPYC), summing to 3.5 min.", "Our DFT code, r²SCAN single point, 62 runs: from 6 s (60 atoms, 12 k-points) to 17 s (100 atoms, 12 k-points) on 16 vCPUs (AMD EPYC), summing to 11 min.", "Our DFT code, r²SCAN DFPT permittivity and Born charges with their ground state (20 atoms, 4×4×4 k-mesh): 46 s on 16 vCPUs (AMD EPYC).", "phono3py and FourPhonon, phonon Boltzmann transport with three-phonon scattering and randomly sampled four-phonon processes, after a fit of force constants to given forces (20 atoms, 375 three-phonon q-points): 3.9 min on 16 vCPUs (AMD EPYC).", "Together these used 4.4 vCPU-hours."]}}